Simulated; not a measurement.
{"subject": "Segregation of B as an interstitial to the coincidence interface of Si-terminated CoSi2(111) with Ru(0001)", "series": ["Guests as interstitials at the coincidence interface of Si-terminated CoSi2(111) with Ru(0001), in which the guest changes", "B as an interstitial at the interfaces of CoSi2 (fluorite), in which the other material or the faces that meet changes"], "method": "Plane-wave PAW r²SCAN, at a cutoff of 510 eV, with no spin–orbit coupling, zero-point energy or entropy. The periodic cell has 157 sites and one guest for every 0.86 nm² of the interface, 9.9 Å from its images. Its size is fixed, and its second interface, whose atoms are held, is 15.3 Å away across the CoSi2. The learned potential PET-MAD proposed forms at the interface from 66 starts. r²SCAN relaxed 6 of those forms, mostly the likeliest to be lowest. The perfect crystal, in a cell of 96 sites, was searched likewise. The potential also started the guest on the host's sites, with that atom pushed into a hole or onto the face, and in further holes. Forms that DFT found lower from those are included. Throughout, the perfect crystal included, the guest is an added atom. It may prefer another sort of site, which isn't compared here. A guest beside a vacancy wasn't tried, and a large one may lie lower there. Nor was it tried on the sites of the Ru or inside that, where it may lie lower. Relaxations ran to 0.015 eV/Å, looser than the program's default, on 4 k-points with a Gaussian smearing of 0.25 eV. Each energy is a single point on 27 k-points, at a smearing of 0.15 eV, with a search for lower electronic states, extrapolated to no smearing. In those the program solves a few k-points and interpolates to the rest, which isn't its default, and the search's trials take a coarser mesh. The other cells' meshes are about as dense. The other methods are such single points on r²SCAN's lowest structures, scaled to their own volume of CoSi2: PBEsol (390 eV, lengths × 0.9993) and RPBE (390 eV, lengths × 1.0144). Neighbours are an element's atoms up to 1.25 times as far as its nearest. A segregation energy is a form's energy less that of the guest's lowest form in the perfect crystal, so a negative one means that the interface binds it. Whether the guest would dissolve or precipitate isn't tested.", "known_errors": "In our tests on 6 cases at interfaces, twice the area moved the lowest segregation energy by 0.04 eV on average (8% of the mean size, and at most 0.11 eV), and the change in the work of separation by 0.07 eV on average (8% of the mean size, and at most 0.18 eV). Harder searches on other potentials found a form over 0.05 eV lower, in the bulk or at the interface, in none of 20 random cases, and on the faces in 4 of 20. None of those tests had a compound wire or SiO2. An added guest in a conducting compound has many forms. ", "lab_check": "Too few measurements could be compared to pass or fail our segregation energies at interfaces. Against the only one, a loosely measured enthalpy at Al's interface with Al₂O₃, r²SCAN bound the guest too weakly, by 57% of the measured size.", "clean_interface": {"method": "r²SCAN", "surface_cells_of_wire_and_partner": [7, 13], "angle_between_their_shortest_lattice_vectors_deg": 5.2, "wire_strain_percent": 0, "partner_principal_strains_percent": [2.0, 2.0], "wire_thickness_A": 15.3, "partner_thickness_A": 8.5, "wire_atoms_in_a_full_layer": 21, "wire_atoms_added_at_the_interface": 0, "wires_outer_layers": [{"atoms": 21, "spacing_from_the_partners_first_layer_A": 2.6}], "pairs_across_the_interface": {"Co-Ru": {"shortest_A": 2.7, "within_3.26_A": {"pairs_per_nm2": 17.5, "mean_A": 2.77}}, "Si-Ru": {"shortest_A": 2.28, "within_3.08_A": {"pairs_per_nm2": 29.2, "mean_A": 2.61}}}, "a_layer_of_the_wire": "It has 3 planes, over which its values are means. The outermost plane is 1.89 Å from the partner's first layer.", "work_of_separation_J_m2": 3.85, "work_of_parting_one_layer_within_the_wire_J_m2": 3.13, "found_by": "learned potentials' searches over translations and the number of the wire's formula units, with the lowest forms relaxed in r²SCAN. The orientation and termination were chosen, and the interface was kept sharp."}, "doubts": ["Some of these results are doubtful; see the notes after them."], "in_the_perfect_crystal": [{"form": "on a site of Co, whose atom it has pushed into a hole", "r²SCAN": {"site_without_the_guest": {"neighbours": "8 Si at a mean 2.30 Å", "Voronoi_volume_A3": 10.6}, "guest_to_the_pushed_atom_A": 4.66, "guest_to_neighbours_A": {"Si": [2.19, 2.24, 2.27, 2.28, 2.28, 2.32, 2.32, 2.32]}, "guest_Voronoi_volume_A3": 10.2, "largest_move_of_the_host_but_for_the_pushed_atom_A": 0.17, "guest_Bader_charge_e": -1.62}}, {"form": "interstitial", "r²SCAN": {"nearest_site_of_the_clean_cell_A": 1.35, "guest_to_neighbours_A": {"Si": [1.87, 2.27, 2.27, 2.27], "Co": [2.05, 2.05, 2.05]}, "guest_Voronoi_volume_A3": 9.2, "largest_move_of_the_host_A": 0.52, "guest_Bader_charge_e": -0.97, "above_the_lowest_eV": 1.61}}], "at_the_interface": [{"form": "interstitial, 1.8 Å from the plane, towards the Ru", "such_places_per_nm2": 3.5, "r²SCAN": {"nearest_site_of_the_clean_cell_A": 1.84, "guest_to_neighbours_A": {"Ru": [2.01, 2.02, 2.03, 2.06, 2.1, 2.13]}, "guest_Voronoi_volume_A3": 8.8, "largest_move_of_the_host_A": 0.19, "guest_Bader_charge_e": -0.12, "segregation_energy_eV": -1.12}}, {"form": "interstitial, 1.7 Å from the plane, towards the Ru", "such_places_per_nm2": 3.5, "r²SCAN": {"nearest_site_of_the_clean_cell_A": 1.5, "guest_to_neighbours_A": {"Ru": [1.99, 2.04, 2.06, 2.24, 2.27]}, "guest_Voronoi_volume_A3": 10.4, "largest_move_of_the_host_A": 0.53, "guest_Bader_charge_e": 0.02, "segregation_energy_eV": -1.04}}, {"form": "interstitial, 0.4 Å from the plane", "such_places_per_nm2": 3.5, "r²SCAN": {"nearest_site_of_the_clean_cell_A": 1.82, "guest_to_neighbours_A": {"Co": [2.01, 2.2], "Ru": [2.09, 2.13, 2.34], "Si": [2.13, 2.18]}, "guest_Voronoi_volume_A3": 9.1, "largest_move_of_the_host_A": 0.44, "guest_Bader_charge_e": -0.44, "segregation_energy_eV": -0.74}}, {"form": "interstitial, 0.6 Å from the plane", "such_places_per_nm2": 3.5, "r²SCAN": {"nearest_site_of_the_clean_cell_A": 1.76, "guest_to_neighbours_A": {"Si": [2.01, 2.18, 2.33, 2.43], "Ru": [2.09, 2.21, 2.28], "Co": [2.1, 2.17]}, "guest_Voronoi_volume_A3": 8.4, "largest_move_of_the_host_A": 0.28, "guest_Bader_charge_e": -0.7, "segregation_energy_eV": -0.47}}, {"form": "interstitial, 0.3 Å from the plane", "such_places_per_nm2": 3.5, "r²SCAN": {"nearest_site_of_the_clean_cell_A": 1.79, "guest_to_neighbours_A": {"Co": [1.9], "Ru": [2.01, 2.09, 2.1], "Si": [2.05, 2.14, 2.48]}, "guest_Voronoi_volume_A3": 9.0, "largest_move_of_the_host_A": 0.3, "guest_Bader_charge_e": -0.43, "segregation_energy_eV": -0.44}}], "lowest_form": {"segregation_energy_eV": {"r²SCAN": -1.12, "PBEsol": -1.03, "RPBE": -1.25}, "agreement": "The methods agree on the sign. In r²SCAN, PBEsol and RPBE the interface binds the guest. They span 0.22 eV, or 18% of the largest."}, "cohesion": {"method": "The cell is parted between its two materials by 13 Å of vacuum, with a dipole correction, and relaxed. The change in the work of separation is the guest's energy on the faces less that in its lowest form at the interface (Rice and Wang's measure), so a positive one strengthens it and a negative one embrittles it. This is ideal brittle parting, with no plasticity, and it matters only as far as the guest gathers there. r²SCAN relaxed 6 of the potential's forms on the faces. The two materials stay joined at the cell's second interface.", "lab_check": "This sort missed its lab check, of the sign of a guest's effect on adhesion. With the guest in the lowest form that counted on either face, r²SCAN (in some cases r²SCAN+rVV10) had the right sign in 12 of 13 cases where it lowers a measured adhesion, and in 6 of 11 where it raises one (3 of 11 before we found values on oxides' faces unsound, and stopped counting them). With the guest kept on the wire's face those were 9 of 13 and 9 of 11. Most of the measurements are loose, and a bare face can be far more reactive than a real one.", "doubts": ["Some of these results are doubtful; see the notes after them."], "with_the_guest_on_the_face_of_the_wire": {"form": "added, 0.7 Å beneath the outermost plane of the face of CoSi2, though open to the vacuum, on a site of Co, whose atom it has pushed out", "r²SCAN": {"site_without_the_guest": {"neighbours": "7 Si at a mean 2.28 Å"}, "guest_to_the_pushed_atom_A": 4.69, "guest_to_neighbours_A": {"Si": [2.18, 2.19, 2.25, 2.27, 2.28, 2.29, 2.33]}, "largest_move_of_the_host_but_for_the_pushed_atom_A": 0.2, "guest_Bader_charge_e": -1.49, "change_in_work_function_eV": -0.24}}, "with_the_guest_on_the_face_of_the_other_material": {"form": "added, 1.1 Å beyond the outermost plane of the face of Ru", "r²SCAN": {"guest_to_neighbours_A": {"Ru": [2.0, 2.0, 2.0]}, "largest_move_of_the_host_A": 0.14, "guest_Bader_charge_e": 0.04, "change_in_work_function_eV": 0.21, "segregation_energy_eV": -1.23}, "change_in_work_of_separation_eV_per_guest": {"r²SCAN": -0.11, "PBEsol": -0.02, "RPBE": 0.04}}, "notes_on_the_results": {"doubts": ["In a form that counts on the faces, the pushed Co atom lies 4.7 Å from the guest. So they're nearly two separate defects, which may gain more by parting further than was allowed.", "The clean CoSi2 parts more easily within itself, so this isn't where the joint would break, and its own atoms may also gain by staying on the other face."]}}, "structure": {"about": "The lowest form at the interface, relaxed in r²SCAN, in Å, from the guest outwards. The interface is normal to z.", "cell": [[9.396, 3.255, 0.0], [-7.517, 6.51, 0.0], [5.638, -1.085, 23.791]], "atoms": "B 0.00 0.00 0.00; Ru -0.03 1.72 -1.04; Ru 1.60 -0.82 -0.91; Ru -1.33 -1.12 -1.06; Ru -1.49 0.68 1.26; Ru 0.17 -1.65 1.29; Ru 1.44 0.91 1.27; Si -1.41 0.66 -2.78; Ru -2.94 1.34 -0.96; Ru -0.27 3.11 1.28; Ru 0.33 -3.33 -0.69; Ru -2.57 -1.89 1.26; Ru 2.78 1.86 -0.80; Ru 2.99 -1.33 1.29; Si 2.15 0.67 -2.74; Si 0.44 -2.38 -2.76; Ru -0.12 1.51 3.37; Ru -1.28 -0.90 3.38; Ru 1.49 -0.70 3.41; Co 0.43 1.75 -3.65; Co -1.36 -1.46 -3.67; Ru -1.64 3.84 -0.81; Ru -4.07 0.39 1.26; Ru -4.04 -1.18 -0.81; Ru 3.06 -2.92 -0.76; Ru 1.16 4.09 -0.67; Ru -2.97 2.87 1.24; Co 2.47 -1.56 -3.26; Ru -2.43 -3.56 -0.76; Ru 2.52 3.32 1.35; Si 0.54 -0.42 -4.35; Ru 1.81 -3.80 1.35; Ru 4.10 1.08 1.27; Ru -1.00 -4.11 1.35; Ru 4.26 -0.45 -1.45; Ru 0.31 -3.16 3.32; Ru -2.79 1.30 3.42; Ru 2.70 1.76 3.40; Si 0.35 3.78 -2.79; Si -3.13 -2.42 -2.72; Co -3.25 1.68 -3.63; Ru 1.03 4.02 3.29; Si -1.42 2.87 -4.33; Ru -4.00 -1.21 3.41; Ru 3.12 -2.90 3.38; Si -3.30 -0.48 -4.34; Ru 4.24 -0.45 3.46; Si 2.38 2.86 -4.18; Si -3.16 3.72 -2.74; Ru 0.11 -1.65 5.41; Si -4.94 0.58 -2.75; Ru 1.34 0.95 5.45; Si -1.36 -3.70 -4.19; Ru -5.66 1.12 -0.65; Ru 5.63 -1.12 1.29; Si 4.26 -0.43 -4.20; Si 0.48 1.73 -5.87; Ru -1.40 0.64 6.03; Ru -0.18 3.08 5.41; Si -1.39 -1.52 -5.88; Ru -2.50 -1.89 5.45; Co -5.21 -1.59 -3.22; Si 2.39 -1.53 -5.68; Ru 2.88 -1.41 5.57; Ru -5.54 1.05 3.28; Co 0.53 -0.46 -6.59; Ru 1.69 -3.91 5.30; Ru -4.13 0.47 5.41; Ru 2.52 3.49 5.30; Si -3.28 1.73 -5.86; Ru 4.09 1.21 5.57; Co 6.12 -1.42 -3.23; Si -5.18 2.81 -4.19; Ru 5.82 -2.71 3.41; Co -1.40 2.87 -6.57; Co -3.32 -0.46 -6.58; Si 0.70 -0.46 7.36; Si -1.39 0.65 -7.31; Co -1.38 -3.74 -6.47; Si 2.40 0.68 -7.28; Ru 6.93 -0.21 3.38; Co 4.25 -0.43 -6.45; Si 0.47 -2.63 -7.31; Si -5.17 -1.53 -5.67; Co -7.02 1.74 -3.06; Ru 4.48 -3.66 5.45; Co 0.38 1.75 7.85; Ru 5.75 -1.15 5.57; Si -1.50 3.00 7.36; Co -1.32 -1.46 7.85; Si -3.39 -0.63 7.36; Si 2.40 2.58 7.39; Si 0.51 3.90 -7.31; Si -3.27 -2.64 -7.28; Si 6.13 -1.50 -5.67; Si 4.24 -0.45 7.37; Si 2.53 -3.56 7.39; Co -3.25 1.62 7.85; Co 2.42 -1.54 8.26; Co -5.20 2.83 -6.48; Si 0.49 -0.45 -8.87; Si -3.31 3.92 -7.28; Si -1.40 0.64 8.82; Si -5.17 0.68 -7.31; Co 0.48 -4.79 7.69; Si -7.03 1.73 -5.62; Si 0.48 -2.65 8.81; Si 2.31 0.63 8.96; Si -1.39 2.82 -8.85; Co 4.21 1.67 8.26; Si -3.29 -0.44 -8.86; Co -7.00 -0.40 -6.47; Si -1.40 -3.70 -8.80; Co -1.40 0.65 -9.59; Si 4.24 -0.44 -8.78; Co 2.38 0.64 -9.57; Co 0.49 -2.62 -9.61; Ru 8.51 -0.93 5.30; Si -5.18 0.65 8.81; Si 4.27 -2.66 8.96; Co 6.09 -1.48 8.26; Si 0.46 1.74 10.29; Co -3.28 -2.62 -9.57; Si 0.49 1.73 -10.32; Si -1.38 -1.52 10.29; Si -1.40 -1.53 -10.32; Si -5.16 2.82 -8.81; Si 7.78 -0.38 7.39; Si 2.37 -1.53 -10.37; Co -3.28 3.92 -9.57; Si 2.36 -1.53 10.48; Si 6.14 0.68 8.96; Co -5.17 0.65 -9.61; Si -3.28 1.70 10.29; Si -3.28 1.74 -10.32; Co -1.40 0.64 11.08; Si -7.03 -0.44 -8.80; Co 0.45 -2.65 11.09; Si 4.24 1.73 10.48; Co 2.32 0.66 11.19; Si -1.40 4.99 -10.37; Si -5.16 -1.53 -10.37; Si -1.40 0.64 -11.87; Si 2.38 0.61 -11.86; Si 8.02 -2.61 8.81; Si 6.12 -1.53 10.48; Co -5.17 0.68 11.09; Co 4.24 -2.66 11.19; Si -3.31 -2.62 -11.86; Si -7.03 1.73 -10.39; Co 6.16 0.67 11.19; Si -3.26 3.92 -11.86; Si -5.19 0.62 -11.89; Co -8.90 0.65 -9.60; Si 6.16 -3.72 11.89; Co 8.04 -2.63 11.09; Si 9.88 -1.53 10.24; Si -8.92 0.68 -11.89"}, "notes_on_the_results": {"doubts": ["In a form that counts in the perfect crystal, the pushed Co atom lies 4.7 Å from the guest. So they're nearly two separate defects, which in our tests of CoSi2 gained nothing by parting further.", "In its lowest form at the interface the guest has slipped into or just under the first layer of the Ru, and deeper places there may be lower still."]}, "run_times": ["relaxations with the learned potential PET-MAD, which propose the guest's sites, 4 runs (96 to 157 atoms): 114 to 441 s each on 16 vCPUs (AMD EPYC, Intel Xeon).", "r²SCAN relaxation, 14 runs (96 to 158 atoms): 70 to 1,514 s each on 8 vCPUs (AMD EPYC, Intel Xeon).", "r²SCAN single point, with a search for lower electronic states, in the DFT code, 3 runs (96 to 97 atoms): 429 to 477 s each on 8 vCPUs (AMD EPYC).", "PBEsol stresses of the perfect crystal, for its lattice, in the DFT code (3 atoms): 6 s on 16 vCPUs (AMD EPYC).", "PBEsol single point, with a search for lower electronic states, in the DFT code, 2 runs (96 to 97 atoms): 167 to 176 s each on 8 vCPUs (AMD EPYC).", "RPBE stresses of the perfect crystal, for its lattice, in the DFT code (3 atoms): 6 s on 16 vCPUs (AMD EPYC).", "RPBE single point, with a search for lower electronic states, in the DFT code, 2 runs (96 to 97 atoms): 163 to 180 s each on 8 vCPUs (AMD EPYC).", "r²SCAN single point, with a search for lower electronic states, in the DFT code, 2 runs (157 atoms): 1,094 to 1,864 s each on 16 vCPUs (AMD EPYC).", "r²SCAN single point, with a search for lower electronic states, in the DFT code, 8 runs (158 atoms): 60 to 89 s each on one H100.", "PBEsol single point, with a search for lower electronic states, in the DFT code, 4 runs (158 atoms): 29 to 35 s each on one H100.", "PBEsol single point, with a search for lower electronic states, in the DFT code (157 atoms): 26 s on one H200.", "RPBE single point, with a search for lower electronic states, in the DFT code, 4 runs (158 atoms): 29 to 42 s each on one H100.", "RPBE single point, with a search for lower electronic states, in the DFT code (157 atoms): 28 s on one H200.", "r²SCAN relaxation (157 atoms): 15 s on one H200.", "r²SCAN relaxation, 9 runs (157 to 158 atoms): 14 to 24 s each on one H100.", "PBEsol single point, with a search for lower electronic states, in the DFT code (157 atoms): 888 s on 16 vCPUs (Intel Xeon).", "RPBE single point, with a search for lower electronic states, in the DFT code (157 atoms): 1,054 s on 16 vCPUs (Intel Xeon)."]}